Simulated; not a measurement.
{"formula": "Sr3ZnCoO6", "space_group": "C2/c", "property": "vacancy", "of": {"defect": "Zn vacancy", "charge": 0}, "method": {"name": "r²SCAN+U (U = 2.3 eV on Co) supercell, relaxed in a fixed cell", "program": "dft", "known_error": ""}, "notes": ["It is in an antiferromagnetic supercell of 88 atoms that repeats every 10.8 Å.", "In the compound the chemical potential of Zn is at most its element's, and wherever it is lower, the vacancy costs less by as much.", "Only the neutral defect was calculated, though in a crystal with a gap a charged one may cost less.", "The remaining notes are on the crystal's structure and ground state.", "The crystal's structure is within 0.1 Å of space group R-3c.", "In our tests on oxides, the gap in r²SCAN with a U missed measured ones by 0.5 eV on average, and was about as often too wide as too narrow.", "r²SCAN+U can choose the wrong magnetic order, or give one to a crystal that really has none.", "With a U, an order of the d orbitals can distort a crystal far more than it really does."], "caution": "Some of these results are doubtful; see the notes after them.", "values": {"formation_energy_with_its_atom_put_in_its_element_eV": 5.08, "element_as": "hcp Zn (space group P6_3/mmc)", "change_of_net_moment_muB": 0.0}, "structure": {"cell": {"a": 9.02, "b": 9.495, "c": 6.632, "beta": 93.65}, "sites": [["Sr", "4e", 0, 0.1143, 0.25], ["Sr", "8f", 0.1827, 0.4318, 0.3858], ["Zn", "4e", 0, 0.7476, 0.25], ["Co", "4c", 0.25, 0.25, 0], ["O", "8f", 0.0702, 0.3441, 0.0441], ["O", "8f", 0.1321, 0.0929, 0.9143], ["O", "8f", 0.2231, 0.3151, 0.7237]], "relaxed_in": "r²SCAN+U (U = 2.3 eV on Co)", "starting_structure": "a measured one from the Crystallography Open Database"}, "ground_state": {"method": "r²SCAN+U", "program": "dft", "energy_above_hull_meV_per_atom": 0, "magnetic_order": "antiferromagnetic", "kind_of_order_is_decided_in_this_method": false}, "notes_on_the_results": {"notes": ["Those differ slightly, which adds to the error of any difference between the runs, and can by itself fail a check.", "Relaxing moves the nearest atoms: 6 O by 0.14 Å outwards.", "The crystal's gap in r²SCAN+U is 1.66 eV, and the vacancy leaves 4.0 empty states in it, about 1.0 eV above the valence band. Further empty levels lie down to about 0.2 eV under the conduction band.", "If Zn's charge in the crystal is +2, as was assumed, its vacancy leaves two holes. A U can hold them on single atoms, so relaxations were started with them on chosen atoms, and with none chosen. In the lowest, they go mainly to 2 Co at 2.7 Å from the empty site. The moment within those atoms' spheres is 1.6 μB, against 1.0 in the crystal. Of the three starts, one ended in that state. The start on 2 Co at 2.7 Å ended with them on 2 Co at 2.7 Å, 0.03 eV higher. The start on 1 Co at 2.7 Å and 1 Co at 5.6 Å ended with them on 2 Co at 2.7 Å, 0.03 eV higher. No start put a lone hole on a single anion. Other placements may be lower.", "A learned potential (PET-OMat) gave DFT its first guess, and found no other low minimum by pushing the atoms around this vacancy. Two further starting structures for DFT had a new bond between two of the vacancy's anions. Those gave no clearly lower form. Also relaxed: the same site from a starting structure with bonded anions, 0.81 eV higher (its largest move is O's 0.80 Å and its shortest new contact is O–O at 1.45 Å).", "The remaining notes are on the crystal's structure and ground state.", "The crystal's relaxation began in space group R-3c with 22 atoms in the primitive cell, and didn't keep that symmetry.", "The magnetic order is undecided, since the lowest states are too close to rank with confidence."]}, "run_times": {"this_property": ["The learned potential PET-OMat, relaxations of a supercell with a vacancy (87 atoms, 1 defect position): 63 s on 16 vCPUs (AMD EPYC).", "r²SCAN+U relaxation in a fixed cell, 8 runs (4 k-points, spin-polarised): from 77 s (88 atoms, 5 steps) to 5.7 min (87 atoms, 17 steps) on 16 vCPUs (AMD EPYC), summing to 28 min.", "r²SCAN+U single point (22 atoms, 16 k-points, spin-polarised): 17 s on 4 vCPUs (AMD EPYC).", "r²SCAN+U single point, 2 runs (spin-polarised): 17 s (22 atoms, 64 k-points) and 2.6 min (87 atoms, 16 k-points) on 16 vCPUs (AMD EPYC).", "r²SCAN+U relaxation in a fixed cell (87 atoms, 4 k-points, spin-polarised, 9 steps): 27 min on 16 vCPUs (AMD EPYC).", "r²SCAN+U relaxation in a fixed cell (87 atoms, 4 k-points, spin-polarised, 8 steps): 48 min on 32 vCPUs (AMD EPYC).", "r²SCAN+U relaxation in a fixed cell, with its SCF unconverged, 2 runs (87 atoms, 4 k-points, spin-polarised): 8.0 min and 18 min (3 steps) on 16 vCPUs (AMD EPYC).", "Together these used 49 vCPU-hours.", "Its runs, timed or not, include those on the perfect crystal, but not any shared ones behind its element's energy."]}}